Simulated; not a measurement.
{"formula": "Ca2Au3Ga4Al", "space_group": "P-4m2", "property": "orbital make-up of the electronic states", "method": {"name": "r²SCAN, with Löwdin's projections of the states", "program": "our DFT code", "known_error": "In our tests on 61 crystals, our DFT code and VASP agreed within 0.05 eV on a centre and 1 point on a share nine times in ten, but another choice of orbitals often changes a share by 10 to 60% of itself, and typically moves a centre by 0.1 eV, or by 0.3 for an early metal's d and 0.7 for a metal's p."}, "notes": ["Our DFT code projects the states on free atoms' orbitals, made orthogonal by Löwdin's method, and our own script averages over energy, so counts and shares are approximate.", "A shell's centre is the mean energy of the middle 80% of its filled states, over all its element's atoms, and its marks are the means around their 10% and 90% points. Its count includes its share of the bonds, so a formally empty shell has one too.", "Energies are from the Fermi level, and states are counted down to −12 eV, or −17 for Ga 4s, Ga 4p and Al 3p. A shell may have gaps between its marks, so its centre is a mean and needn't be a level. Weight in a distant band can pull a mark far out, and the centre too.", "Densities of states are of both spins, and are converged to about 5%, except beside narrow peaks and in dips. Those at the Fermi level are averaged over about 0.1 eV, so beside a steep edge they take in its tail.", "The rest of the states lies in shells that aren't named, such as most elements' outer s, or in no orbital, as between the atoms. Most metals' empty p shells aren't projected on, so their neighbours' counts and shares take in part of that weight.", "The empty d shell of Ca is projected on for the shares, and not for the counts.", "The d shell of Ca is wide enough to take in part of the neighbours' states, so its weight at the Fermi level can be too high.", "These states are calculated without spin–orbit coupling, which would split Au 5d."], "values": {"filled_shells": {"Au 5d": {"electrons_per_atom": 9.6, "centre_eV": -5.27, "lower_mark_eV": -6.3, "upper_mark_eV": -3.9}, "Ga 4s": {"electrons_per_atom": 1.3, "centre_eV": -6.52, "lower_mark_eV": -9.5, "upper_mark_eV": -1.7}, "Ga 4p": {"electrons_per_atom": 2.6, "centre_eV": -3.15, "lower_mark_eV": -7.2, "upper_mark_eV": -0.4}, "Al 3p": {"electrons_per_atom": 2.3, "centre_eV": -3.76, "lower_mark_eV": -8.3, "upper_mark_eV": -0.7}}, "states_at_the_fermi_level_per_eV_per_atom": 0.39, "mean_states_per_eV_per_atom_in_ranges_from_the_fermi_level": {"−1.5 to 0 eV": 0.41, "−0.3 to 0 eV": 0.42, "0 to 0.3 eV": 0.36, "0 to 1.5 eV": 0.28}, "shares_at_the_fermi_level_percent": {"Ga 4p": 52, "Ca 3d": 18, "Au 5d": 8, "Al 3p": 6, "Ga 4s": 5, "the rest": 11}, "states_at_the_fermi_level_per_eV_per_atom_of_its_element": {"Ca 3d": 0.35, "Au 5d": 0.11, "Ga 4s": 0.046, "Ga 4p": 0.5, "Al 3p": 0.25}}, "structure": {"cell": {"a": 4.184, "c": 11.35}, "sites": [["Ca", "2g", 0, 0.5, 0.2485], ["Au", "1a", 0, 0, 0], ["Au", "2g", 0, 0.5, 0.6389], ["Ga", "1c", 0.5, 0.5, 0.5], ["Ga", "1d", 0, 0, 0.5], ["Ga", "2g", 0, 0.5, 0.8608], ["Al", "1b", 0.5, 0.5, 0]], "relaxed_in": "r²SCAN", "starting_structure": "a calculated one from the Alexandria database"}, "ground_state": {"method": "r²SCAN", "program": "our DFT code", "energy_above_hull_meV_per_atom": 21, "magnetic_order": "none"}, "notes_on_the_results": {"notes": ["Within 1.5 eV of the Fermi level the density of states, per eV and atom and averaged over about 0.1 eV, is highest (0.45) at −0.70 eV. It stays above half of that from −2.73 to +1.03 eV, which reaches beyond those 1.5 eV. Within 1.5 eV of the Fermi level it is lowest (0.16) at +1.20 eV."]}, "run_times": {"this_property": ["Our DFT code, r²SCAN single point with density of states, 2 runs (10 atoms, 243 k-points, 1,536-point k-mesh for the density of states): 27 to 32 s each on 16 vCPUs (AMD EPYC).", "Of these, the runs added for the analysis of the shells (methods run: r²SCAN) used 8.5 vCPU-minutes.", "Of these, the runs added for the analysis of the Fermi level (methods run: r²SCAN) used 7.2 vCPU-minutes.", "A calculation may also rest on runs that weren't added for it."]}}